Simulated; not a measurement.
{"formula": "C15H14BrN3O4", "space_group": "P2_1", "property": "relaxed structure and formation energy", "method": {"name": "r²SCAN+rVV10", "program": "dft", "known_error": "On molecular and organic crystals with hydrogen in our tests, none with a Hubbard U, it put 14 formation energies 0.1 eV per atom below their measured enthalpies, and made volumes 5% too small, on average. Its competing phases and elements may have used any of our builds. Put on one zero, their energies agreed within 0.13 meV per atom in nine of ten, but about one magnetic run in fifty ended in another state."}, "notes": ["The hull is built from a list of measured and predicted phases of these elements, in the same method. Most of those were relaxed by a learned potential and then loosely by DFT, which in a few left the potential's cell as it was.", "The formation energy leaves out zero-point energy, which matters with so much hydrogen, and in our tests those of compounds rich in N–H bonds lay 0.06 to 0.19 eV per atom below their measured enthalpies.", "The cohesive energy is relative to free atoms, and not to free molecules.", "An organic compound can lie far above the hull and still keep, since its bonds change only over high barriers.", "The groups are judged by their atoms' distances, and leave out bonds to metals.", "A label such as C1 counts that element's sites, in the structure's order.", "The formation energy is relative to graphite, H₂ molecules, O₂ molecules, N₂ molecules and solid Br₂.", "Our list of phases has no other structure of this formula, so none was compared.", "In a crystal of molecules, the gap in r²SCAN+rVV10 was typically 35 to 45% narrower than by G₀W₀ in our tests."], "structure": {"cell": {"a": 7.204, "b": 12.93, "c": 7.953, "beta": 104.05}, "sites": [["C", "2a", 0.0987, -0.0016, 0.353], ["C", "2a", 0.104, 0.1237, 0.5947], ["C", "2a", 0.1167, 0.489, 0.729], ["C", "2a", 0.162, 0.1429, 0.7693], ["C", "2a", 0.1536, 0.4068, 0.024], ["C", "2a", 0.1622, 0.495, 0.9257], ["C", "2a", 0.1956, 0.8923, 0.3676], ["C", "2a", 0.2035, 0.409, 0.2042], ["C", "2a", 0.228, 0.5854, 0.0181], ["C", "2a", 0.2347, 0.9549, 0.6402], ["C", "2a", 0.2553, 0.0655, 0.8813], ["C", "2a", 0.2707, 0.5, 0.2908], ["C", "2a", 0.2859, 0.5888, 0.1976], ["C", "2a", 0.2919, 0.9699, 0.8179], ["C", "2a", 0.374, 0.3785, 0.7081], ["H", "2a", 0.0312, 0.1789, 0.499], ["H", "2a", 0.1044, 0.3355, 0.9575], ["H", "2a", 0.1347, 0.2184, 0.8158], ["H", "2a", 0.1687, 0.0536, 0.2842], ["H", "2a", 0.1898, 0.5527, 0.6803], ["H", "2a", 0.1932, 0.3388, 0.2756], ["H", "2a", 0.3133, 0.5034, 0.4308], ["H", "2a", 0.3035, 0.0819, 1.0191], ["H", "2a", 0.3372, 0.6606, 0.2624], ["H", "2a", 0.343, 0.8072, 0.5897], ["H", "2a", 0.3636, 0.908, 0.8998], ["H", "2a", 0.4013, 0.3163, 0.6247], ["H", "2a", 0.4271, 0.3557, 0.8432], ["H", "2a", 0.447, 0.4494, 0.6845], ["O", "2a", 0.1051, 0.7032, 0.8015], ["O", "2a", 0.1717, 0.3941, 0.667], ["O", "2a", 0.208, 0.8356, 0.2503], ["O", "2a", 0.3733, 0.7393, 0.9844], ["N", "2a", 0.1389, 0.03, 0.5352], ["N", "2a", 0.2369, 0.6828, 0.9284], ["N", "2a", 0.2649, 0.8731, 0.5422], ["Br", "2a", 0.4722, 0.1663, 0.3572]], "relaxed_in": "r²SCAN+rVV10", "before_relaxation": {"source": "a measured one from the Crystallography Open Database", "space_group": "P2_1", "cell": {"a": 7.359, "b": 12.987, "c": 8.159, "beta": 105.95}, "sites": [["C", "2a", 0.098, 0, 0.3552], ["C", "2a", 0.1008, 0.1204, 0.5992], ["C", "2a", 0.1146, 0.4891, 0.7263], ["C", "2a", 0.1568, 0.1372, 0.77], ["C", "2a", 0.1585, 0.4075, 0.0173], ["C", "2a", 0.1631, 0.4951, 0.9213], ["C", "2a", 0.1985, 0.8961, 0.3686], ["C", "2a", 0.2089, 0.4097, 0.1941], ["C", "2a", 0.2269, 0.585, 0.0144], ["C", "2a", 0.2412, 0.9545, 0.6392], ["C", "2a", 0.256, 0.0601, 0.8783], ["C", "2a", 0.2705, 0.5012, 0.2792], ["C", "2a", 0.281, 0.5887, 0.1893], ["C", "2a", 0.2984, 0.9681, 0.8148], ["C", "2a", 0.3636, 0.3767, 0.7045], ["H", "2a", 0.038, 0.1608, 0.513], ["H", "2a", 0.128, 0.3478, 0.964], ["H", "2a", 0.13, 0.1998, 0.819], ["H", "2a", 0.1531, 0.0451, 0.2888], ["H", "2a", 0.169, 0.5448, 0.684], ["H", "2a", 0.198, 0.3488, 0.253], ["H", "2a", 0.297, 0.5018, 0.403], ["H", "2a", 0.301, 0.0688, 0.99], ["H", "2a", 0.3299, 0.6521, 0.2444], ["H", "2a", 0.331, 0.8248, 0.577], ["H", "2a", 0.364, 0.9118, 0.874], ["H", "2a", 0.3759, 0.3252, 0.62], ["H", "2a", 0.4156, 0.3553, 0.8136], ["H", "2a", 0.4202, 0.4356, 0.6785], ["O", "2a", 0.1039, 0.7035, 0.7973], ["O", "2a", 0.1646, 0.3926, 0.6671], ["O", "2a", 0.2122, 0.8428, 0.2528], ["O", "2a", 0.369, 0.7398, 0.985], ["N", "2a", 0.1403, 0.0297, 0.5378], ["N", "2a", 0.2337, 0.6836, 0.9261], ["N", "2a", 0.2718, 0.8761, 0.5388], ["Br", "2a", 0.4777, 0.1638, 0.3559]]}}, "values": {"formation_energy_eV_per_atom": -0.163, "energy_above_hull_meV_per_atom": 327, "cohesive_energy_eV_per_atom": 4.91, "band_gap_eV": 2.42, "gap_is_direct": false, "least_direct_gap_eV": 2.43, "density_g_per_cm3": 1.76, "volume_Å3_per_atom": 9.71, "magnetic_order": "none", "covalent_groups_of_non_metals_per_formula_unit": {"C15H14N3O4": 1}, "dimensions_of_bonding": 0, "is_polar": true, "nearest_neighbours_Å": {"H–N": 1.04, "C–H": 1.08, "C–O": 1.21, "O–N": 1.22, "C–N": 1.35, "C–C": 1.37, "H–Br": 2.24}, "neighbours": {"C1": "1 H at 1.09 Å, 1 N at 1.47 Å and 2 C at 1.53 Å", "C2": "1 H at 1.08 Å, 1 N at 1.35 Å and 1 C at 1.37 Å (N–C–C 119°)", "C3": "1 H at 1.10 Å, 1 O at 1.42 Å and 2 C at 1.52 and 1.53 Å", "C4, C5, C8, C11, C12, C13 and C14": "1 H at 1.08 to 1.09 Å and 2 C at 1.37 to 1.40 Å (C–C–C 117 to 122°)", "C6": "3 C (1 at 1.39, 1 at 1.40 and 1 at 1.52 Å)", "C7": "1 O at 1.21 Å, 1 N at 1.38 Å and 1 C at 1.53 Å", "C9": "2 C at 1.39 and 1.40 Å and 1 N at 1.46 Å", "C10": "2 N at 1.36 Å and 1 C at 1.39 Å", "C15": "3 H (2 at 1.09 and 1 at 1.10 Å) and 1 O at 1.43 Å", "H1, H2, H3, H4, H5, H6, H7, H8, H9, H11, H12, H13 and H14": "1 C at 1.08 to 1.10 Å", "H10": "1 N at 1.04 Å, facing 1 Br at 2.24 Å (N–H···Br 169°)", "O1 and O4": "1 N at 1.22 to 1.23 Å", "O2": "2 C at 1.42 and 1.43 Å (113° apart)", "O3": "1 C at 1.21 Å", "N1": "3 C (1 at 1.35, 1 at 1.36 and 1 at 1.47 Å)", "N2": "2 O at 1.22 and 1.23 Å (124° apart) and 1 C at 1.46 Å", "N3": "1 H at 1.04 Å and 2 C at 1.36 and 1.38 Å (C–N–C 112°)", "Br": "1 H at 2.24 Å"}, "lowest_mixture_of_other_formulas": [{"formula": "(NH4)2CO3·H2O", "space_group": "Pnma", "share_of_atoms": 0.46, "formation_energy_eV_per_atom": -0.855, "structure_is_from": "OQMD"}, {"formula": "C", "share_of_atoms": 0.378}, {"formula": "NH4Br", "space_group": "P-43m", "share_of_atoms": 0.162, "formation_energy_eV_per_atom": -0.6, "structure_is_from": "the Materials Project"}], "energy_above_that_mixture_meV_per_atom": 327}, "measured": ["Measured at 150 K: a = 7.359 Å, b = 12.987 Å, c = 8.159 Å and β = 105.95° (Plutecka et al., Acta Crystallographica B, 2006; COD 2100377). The relaxed volume is 4.2% smaller. In the measured cell, the relaxed fractional coordinates put every atom but H within 0.11 Å of its measured place, and every H within 0.29 Å. A measured place of H is often rough, above all where it was found with X-rays, which hardly see H and put it too near the atom that it is bonded to."], "notes_on_the_results": {"notes": ["DFT reaches this structure both by itself and after a learned potential has taken the relaxation's first steps. No distortion of lower symmetry was looked for, except any that an order of spins or orbitals brings, so the crystal may be unstable against one.", "The strongest bonds, judged by their lengths, form separate C₁₅H₁₄O₄N₃ groups and single Br atoms, and the shortest contact between those is H–H at 1.93 Å. That joins two of one kind of part, and not parts of different kinds. Between atoms other than H it is O–O at 2.94 Å.", "No moments survive from a start with parallel spins.", "The band gap is indirect, from the zone-boundary point k = (0, 0, 0.5) to Γ. The least direct gap lies at the zone-boundary point k = (0, 0, 0.5). Here k is in the reciprocal axes of the conventional cell."]}, "run_times": {"relaxation_and_ground_state": ["The learned potential PET-MAD, first guess at the structure, which DFT may not use (74 atoms): 34 s on 4 vCPUs (Intel Xeon).", "r²SCAN+rVV10 single point, 2 runs (74 atoms, 12 k-points, spin-polarised): 21 to 27 s each on 16 vCPUs (AMD EPYC).", "r²SCAN+rVV10 relaxation, 4 runs (74 atoms): from 11 s (12 k-points, 2 steps) to 70 s (12 k-points, 15 steps) on 16 vCPUs, summing to 2.5 min.", "r²SCAN+rVV10 single point with band energies, 2 runs (74 atoms, 12 k-points): 44 s (bands at 54 k-points) and 60 s (bands at 70 k-points) on 16 vCPUs.", "Together these used 84 vCPU-minutes."]}}